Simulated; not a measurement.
{"formula": "Ba2GeTe2Se2", "space_group": "P2_1/m", "property": "lattice thermal conductivity", "of": {"temperature_K": 300}, "method": {"name": "the phonons' Boltzmann equation with three-phonon, four-phonon and isotope scattering, and wave-like tunnelling between branches, on forces from r²SCAN+rVV10", "program": "The DFT code, phono3py 4.13 and FourPhonon 1.3, with our own scripts for the force constants", "known_error": "In our test of r²SCAN near 300 K on 44 crystals that are bonded in three dimensions, it lay typically 13% above single crystals' measured values and 50% above polycrystals', and one in ten was off by a factor of 2."}, "notes": ["The crystal is taken as perfectly ordered, and any mixing of its elements on one kind of site, as in a solid solution, would usually lower the conductivity, and greatly if their masses differ widely.", "The conductivity is a mean over directions, for the perfect lattice as it is at 0 K, whether or not that survives to this temperature.", "The force constants were fitted to the forces in 100 randomly displaced supercells, with Born charges found by perturbation theory with r²SCAN.", "The strongest bonds set the cubic forces' share, which says little of a loosely held atom.", "The carriers' medians are weighted by the heat that each mode carries, and that of the free path needn't be the product of the other two. These medians follow whichever modes still carry the heat, so more scattering can raise them.", "Branches are counted from the lowest at each wavevector.", "The phonons' mesh has 567 wavevectors, and a listed mode's share of the heat is that of all its equivalent wavevectors together. The modes nearest Γ also stand for the longer waves that the mesh misses, so their shares, and those of the lowest frequencies, depend on the mesh.", "Tunnelling between branches is in the conductivity, and is left out of the shares of the heat and of the medians.", "The grains' walls are taken to scatter every phonon. The values by axis within one grain have the bulk crystal's tunnelling.", "An element's sites are numbered in the order in which the structure lists them.", "Wavevectors q are in the reciprocal axes of the conventional cell.", "The values leave out spin–orbit coupling.", "The remaining notes are on the crystal's structure and ground state.", "Without spin–orbit coupling, a narrow gap in r²SCAN+rVV10 of a compound of Sb, Te, Hg or Tl can be too wide as well as too narrow.", "With spin–orbit coupling a gap in r²SCAN+rVV10 is usually too narrow, so it needn't be nearer the real one than the gap without."], "structure": {"cell": {"a": 7.429, "b": 7.211, "c": 9.296, "beta": 108.36}, "sites": [["Ba", "2e", 0.219, 0.25, 0.0546], ["Ba", "2e", 0.2292, 0.25, 0.5568], ["Ge", "2e", 0.7856, 0.25, 0.1989], ["Te", "2e", 0.6062, 0.25, 0.3955], ["Te", "2e", 0.6144, 0.25, 0.9112], ["Se", "4f", 0.0039, 0.0041, 0.7458]], "relaxed_in": "r²SCAN+rVV10", "starting_structure": "a calculated one from the Materials Project"}, "values": {"conductivity_W_per_m_K": 0.92, "conductivity_by_axis_W_per_m_K": {"a": 0.84, "b": 0.96, "c": 0.93}, "isotopically_pure_conductivity_W_per_m_K": 0.93, "conductivity_in_100_nm_grains_W_per_m_K": 0.72, "conductivity_by_axis_within_one_100_nm_grain_W_per_m_K": {"a": 0.62, "b": 0.82, "c": 0.72}, "frequency_below_which_heat_is_carried_in_100_nm_grains_cm-1": {"50%": 31, "90%": 88}, "percent_of_heat_by_the_lowest_three_branches_in_100_nm_grains": 64, "lattice_thermal_diffusivity_mm2_per_s": 0.77, "isochoric_heat_capacity_MJ_per_m3_K": 1.19, "heat_carriers": {"median_free_path_nm": 17, "median_speed_km_per_s": 1.5, "median_lifetime_ps": 9.7, "percent_of_heat_capacity_that_carries_half_the_heat": 1.0}, "frequency_below_which_heat_is_carried_cm-1": {"50%": 25, "90%": 79}, "percent_of_heat_by_frequency_cm-1": {"0 to 20": 35, "20 to 40": 39, "40 to 60": 11, "60 to 80": 6, "80 to 100": 4, "100 to 120": 2, "over 120": 3}, "percent_of_heat_by_branch": {"1": 32, "2": 19, "3": 21, "4": 5, "5": 2, "6": 1, "7 to 42": 21}, "modes_that_carry_the_most_heat": [{"branch": 3, "at": "q = (1/9, 0, 0)", "equivalent_wavevectors": 2, "frequency_cm-1": 14, "speed_km_per_s": 2.6, "lifetime_ps": 74, "percent_of_heat": 3.4}, {"branch": 1, "at": "q = (1/9, 0, −1/7)", "equivalent_wavevectors": 2, "frequency_cm-1": 8, "speed_km_per_s": 1.9, "lifetime_ps": 110, "percent_of_heat": 2.7}, {"branch": 1, "at": "q = (0, 0, 1/7)", "equivalent_wavevectors": 2, "frequency_cm-1": 10, "speed_km_per_s": 2.7, "lifetime_ps": 41, "percent_of_heat": 2.1}, {"branch": 3, "at": "q = (0, 0, 1/7)", "equivalent_wavevectors": 2, "frequency_cm-1": 17, "speed_km_per_s": 3.2, "lifetime_ps": 27, "percent_of_heat": 1.9}, {"branch": 3, "at": "q = (1/9, 1/9, 0)", "equivalent_wavevectors": 4, "frequency_cm-1": 21, "speed_km_per_s": 2.8, "lifetime_ps": 18, "percent_of_heat": 1.7}, {"branch": 1, "at": "q = (0, 1/9, 0)", "equivalent_wavevectors": 2, "frequency_cm-1": 7, "speed_km_per_s": 1.4, "lifetime_ps": 100, "percent_of_heat": 1.4}, {"branch": 1, "at": "q = (1/9, 1/9, −1/7)", "equivalent_wavevectors": 4, "frequency_cm-1": 11, "speed_km_per_s": 1.6, "lifetime_ps": 51, "percent_of_heat": 1.4}, {"branch": 1, "at": "q = (1/9, 0, 0)", "equivalent_wavevectors": 2, "frequency_cm-1": 7, "speed_km_per_s": 1.3, "lifetime_ps": 120, "percent_of_heat": 1.4}], "heat_capacity_weighted_anharmonic_linewidth_percent_of_frequency": 2.7, "cubic_forces_at_classical_thermal_displacements_percent_of_harmonic": 20, "four_phonon_percent_of_heat_carrying_phonons_scattering": 11, "tunnelling_percent_of_conductivity": 12}, "ground_state": {"method": "r²SCAN+rVV10", "program": "dft", "energy_above_hull_meV_per_atom": 0, "magnetic_order": "none"}, "notes_on_the_results": {"notes": ["The conductivity would be 12% higher without four-phonon scattering, and unchanged in the relaxation-time approximation.", "Our own correction for the longest sound waves, which phono3py's mesh samples poorly, gives 11% of the conductivity.", "Tunnelling isn't calculated again for the mean values without four-phonon scattering, with one isotope of each element and in grains, but is held at 0.11 W/(m K).", "By the fitted force constants, the lowest optical mode at Γ is 36 cm⁻¹, with 40% of its kinetic energy on Ba (25% on Ba2 and 15% on Ba1), 38% on Te (23% on Te1 and 14% on Te2) and 17% on Se; and the lowest mode of the waves that double the cell, at q = (1/2, 0, 1/2), is 18 cm⁻¹, with 39% of its kinetic energy on Te (22% on Te2 and 16% on Te1), 34% on Ba (18% on Ba2 and 16% on Ba1), 18% on Se and 10% on Ge. Under 40 cm⁻¹ the fit can be off by tens of cm⁻¹, and can hide a weak instability.", "A separate calculation of its harmonic spectrum, by frozen waves, found no imaginary mode at its own wavevectors."]}, "run_times": {"this_property": ["Drawing of randomly displaced supercells: 2 s on 4 vCPUs (AMD EPYC).", "r²SCAN+rVV10 single point, 104 runs: from 12 s (42 atoms, 4 k-points) to 55 s (70 atoms, 2×2×2 k-mesh) on 16 vCPUs (AMD EPYC), summing to 45 min.", "r²SCAN DFPT permittivity and Born charges with their ground state (14 atoms, 60 k-points, further k-points of its own for the field's response): 3.7 min on 16 vCPUs (AMD EPYC).", "phono3py and FourPhonon, phonon Boltzmann transport with three-phonon scattering and randomly sampled four-phonon processes, after a fit of force constants to given forces (14 atoms, 567 three-phonon q-points): 4.8 min on 16 vCPUs (Intel Xeon).", "Together these used 14 vCPU-hours."]}}